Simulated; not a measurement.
{"series": "Loss of X from TiIX3 as a radical, in the gas", "what_changes": "the ligand X", "about": "These values are gathered from the members' own records, and the series may have further members that aren't given here. A pair of members is compared in the methods that have both. The methods disagree on it if two put it in opposite orders, each by more than any stated margin, and it's otherwise too close to tell if one is within that margin. Signs are counted likewise. A percentage is null where the mean size is within the margin. Agreement between methods doesn't show that they're right.", "quantities": [{"quantity": "the reaction's enthalpy at 298 K, in kJ/mol", "methods_and_checks": ["Single points, in Gaussian bases, on PBE0-D3(BJ) structures, with shared vibrational and spin–orbit terms. CCSD(T) is in a triple-zeta basis, with MP2's correction to quadruple zeta. A member may never have been made. The check that follows covers only the members that are marked as within it. On 30 measured transition metals' bond enthalpies (nearly all to F, Cl or methyl, and none of them to Zr or Hf), ωB97M-V is off by a mean of 18 kJ/mol (4.8%), and passes the marks that were set beforehand."], "members": [{"member": "TiCl3I (X = Cl)", "note": "It's within the check. ωB97M-V's reaction energy is 27 kJ/mol below CCSD(T)'s 384 (both electronic), so the main value is unsure.", "ωB97M-V": 350.7, "PBE0-D3(BJ)": 369.7, "r²SCAN-D4": 404.9, "ωB97M(2)": 382.8, "CCSD(T)": 378.0}, {"member": "TiI(NMe2)3 (X = NMe2, dimethylamido)", "note": "ωB97M-V's reaction energy is 44 kJ/mol below CCSD(T)'s 372 (both electronic), so the main value is unsure.", "ωB97M-V": 316.6, "PBE0-D3(BJ)": 319.6, "r²SCAN-D4": 332.7, "ωB97M(2)": 352.8, "CCSD(T)": 360.4}, {"member": "TiI(OMe)3 (X = OMe, methoxo)", "note": "ωB97M-V's reaction energy is 34 kJ/mol below CCSD(T)'s 418 (both electronic), so the main value is unsure.", "ωB97M-V": 369.3, "PBE0-D3(BJ)": 372.3, "r²SCAN-D4": 396.7, "ωB97M(2)": 396.9, "CCSD(T)": 403.8}], "agreement": {"margin": 4.0, "all methods": {"on_each_member's_sign": {"agree": 3, "disagree": 0}, "on_each_pair's_order": {"agree": 2, "disagree": 1}}, "PBE0-D3(BJ) against ωB97M-V": {"on_each_member's_sign": {"agree": 3, "disagree": 0}, "on_each_pair's_order": {"agree": 2, "disagree": 0, "too_close_to_tell": 1}, "mean_difference": 8.33, "mean_absolute_difference_as_percent_of_the_mean_size": 2.4, "mean_absolute_difference_in_changes_between_members_as_percent_of_their_mean_size": 30.4}, "r²SCAN-D4 against ωB97M-V": {"on_each_member's_sign": {"agree": 3, "disagree": 0}, "on_each_pair's_order": {"agree": 2, "disagree": 1}, "mean_difference": 32.6, "mean_absolute_difference_as_percent_of_the_mean_size": 9.4, "mean_absolute_difference_in_changes_between_members_as_percent_of_their_mean_size": 72.3}, "ωB97M(2) against ωB97M-V": {"on_each_member's_sign": {"agree": 3, "disagree": 0}, "on_each_pair's_order": {"agree": 3, "disagree": 0}, "mean_difference": 32.0, "mean_absolute_difference_as_percent_of_the_mean_size": 9.3, "mean_absolute_difference_in_changes_between_members_as_percent_of_their_mean_size": 16.3}, "CCSD(T) against ωB97M-V": {"on_each_member's_sign": {"agree": 3, "disagree": 0}, "on_each_pair's_order": {"agree": 3, "disagree": 0}, "mean_difference": 35.2, "mean_absolute_difference_as_percent_of_the_mean_size": 10.2, "mean_absolute_difference_in_changes_between_members_as_percent_of_their_mean_size": 31.3}}}, {"quantity": "the length of the bond that breaks, in Å", "methods_and_checks": ["Relaxed in PBE0-D3(BJ), in the DFT code. On 33 measured gas-phase bond lengths, PBE0-D3(BJ) is off by a mean of 0.009 Å (0.5%), and passes the marks that were set beforehand."], "members": [{"member": "TiCl3I (X = Cl)", "PBE0-D3(BJ)": 2.163}, {"member": "TiI(NMe2)3 (X = NMe2, dimethylamido)", "PBE0-D3(BJ)": 1.868}, {"member": "TiI(OMe)3 (X = OMe, methoxo)", "PBE0-D3(BJ)": 1.764}]}]}